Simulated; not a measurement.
{"formula": "MgGeN2", "space_group": "I-42d", "property": "point defect", "of": {"defect": "Ge on Mg's site"}, "method": {"name": "r²SCAN supercell at one k-point, searched from several starting structures in PBEsol, relaxed in VASP, given its energies by single points in our DFT code, corrected for its size, and set against HSE06's band edges", "program": "VASP 6.6.1 for the supercells' structures, with our DFT code for their energies, our DFT code for the band edges and the permittivity, and pydefect 0.10.1 for the correction", "known_error": "This sort of defect wasn't checked systematically, but donors' levels deeper than 0.1 eV were 0.4 eV from measured ones on average, and anion vacancies' 0.6 eV; formation energies were 0.5 eV off for Schottky and Frenkel pairs, nearly all in halides, and a like calculation of neutral oxygen vacancies was 0.8 eV off. All those tests but the oxygen vacancies' had VASP's energies for the supercells, and not our DFT code's. The cells weren't relaxed again in our DFT code, which would usually change the energies only slightly."}, "notes": ["Charges from +2 to −2 were calculated, in a supercell of 80 atoms whose images lie 9.8 Å apart. There, at one mean-value k-point, away from Γ, VASP relaxed 17 defect structures with PBEsol, and then, with r²SCAN, the best at each charge that the defect held. A relaxation stops, often at its first step in the second functional, once it is predicted to gain under 4 meV more in the first or 8 meV in the second, and that gain is counted. One that runs out of steps may have up to 50 meV left. The size correction (after Kumagai and Oba) uses a static permittivity of 8.3 to 9.7 by axis.", "The remaining notes are on the crystal's structure and ground state.", "The gap in r²SCAN is typically 20 to 30% too narrow, by our tests."], "caution": "Some of these results are doubtful; see the notes after them.", "values": {"host_band_gap_eV": 3.96, "stable_charges": null, "transition_levels": [{"charges": "+2/+1", "above_valence_band_eV": null, "below_conduction_band_eV": null}, {"charges": "+1/0", "above_valence_band_eV": null, "below_conduction_band_eV": null}], "formation_energy_with_fermi_level_at_valence_band_top_eV": {"+2": -2.38, "+1": null, "0": 4.17, "-1": 8.44}, "formation_energy_with_fermi_level_in_mid_gap_eV": 1.58, "growth_for_these_energies": {"chemical_potentials_from_elements_at_0_K_eV": {"Ge": 0.0, "Mg": -0.89}, "in_equilibrium_with": ["elemental Ge", "solid Mg₃N₂ from the Materials Project"]}, "unpaired_electrons": {"+2": 0, "+1": 1, "0": 0}}, "structure": {"cell": {"a": 4.681, "c": 8.559}, "sites": [["Mg", "4a", 0, 0, 0], ["Ge", "4b", 0, 0, 0.5], ["N", "8d", 0.2889, 0.25, 0.125]], "relaxed_in": "r²SCAN", "starting_structure": "a calculated one from the Alexandria database"}, "ground_state": {"method": "r²SCAN", "program": "our DFT code", "energy_above_hull_meV_per_atom": 27, "magnetic_order": "none"}, "notes_on_the_results": {"notes": ["Aligned by the mean electrostatic potential, HSE06's valence-band top lies 0.58 eV below r²SCAN's, and its conduction-band bottom 0.17 eV above r²SCAN's, whose gap is 3.21 eV with the supercell's settings. Unless it is said below, a deep level stays put while those edges move, so its depth changes by that edge's shift.", "The formation energies and levels are from single points in our DFT code with r²SCAN, at the same k-point, on the structures that VASP relaxed: the perfect cell's and the defect's at charges of +2, +1, 0, −1 and −2, and also as the trapped electron distorts it. The elements' energies are our DFT code's too, as the chemical potentials are. The structures, the spins, the orbitals that decide which states count and the relaxation that follows a capture are VASP's. So are r²SCAN's own gap and band edges above.", "The charges' crossing (+2/0) lies 3.27 eV above the valence-band top. No negative state was found to be stable in the gap (though the crossing (0/−1) lies only 0.32 eV inside the conduction band).", "At a charge of +2, it has 4 N at 1.93 Å, where Mg had 4 N at 2.08 Å. At a charge of 0, it has 4 N at 2.16 to 2.28 Å, where Mg had 4 N at 2.08 Å. At a charge of +1 the defect has the localised electron. 30% of its orbital is on one Ge, with 47% in all on four N nearby. The Ge's 4 bonds to N, of 1.93 Å, lengthen by between 0.10 and 0.16 Å.", "By these energies the crystal can't form from N₂ at 1000 K and 1 bar (−1.03 eV for N), so the growth that needs the least of that gas is taken, whether or not it is the best.", "The following capture's numbers are only for information, and aren't settled, since the energy of one of its two charges isn't. At a charge of +1 the defect can capture a hole from the valence-band top, which frees 3.01 eV. The atoms then move, by 2.1 amu^½ Å in mass-weighted distance, and give 1.08 eV to phonons, so the emission peaks at 1.93 eV. Of that relaxation, 0.18 eV is the correction for the cell's size, mostly for the ions' polarisation beyond it. The motion and its forces are only those within the cell. By the forces that set off that motion, the phonons' mean energy is 65 meV, and so the Huang–Rhys factor is 17. That makes the band 0.62 eV wide at half its height in the cold, and 0.68 eV at 300 K. The two states' parabolas cross 0.86 eV up, which is the classical barrier to capture without light. Any error in HSE06's gap passes into these energies.", "At a charge of +1 the electron is loosely trapped. In our tests such ones came out up to 1.1 eV deeper than in HSE06, so that charge's energy and levels aren't settled.", "These numbers aren't settled, and are only for information. The charges that came out stable are +2, +1 and 0. With the Fermi level at the valence-band top, the formation energy came out at 0.63 eV at a charge of +1. A localised carrier's energy is from an orbital of the distorted cell without it, and moves with its band edge from r²SCAN to HSE06. Counted from the valence-band top, the runs put the level (+2/+1) at 3.01 eV and the level (+1/0) at 3.53 eV.", "With the Fermi level at the valence-band top, the formation energy is 13.12 eV at a charge of −2. By these runs that charge is never stable, and in a larger cell the defect may not keep it.", "With the Fermi level less than 1.19 eV above the valence-band top its energy is below zero, so it would form until it had pushed the Fermi level back.", "Only the nearest neighbours are listed, so longer bonds may be left out. HSE06 often makes so wide a gap too narrow, by a few tenths of an eV or, in the widest, by over 2 eV, so levels may lie further from one edge or both than is given, and one just inside the true gap may be missed. The edges' error also passes into the formation energies of charged states, and of those with a shallow or localised carrier.", "The remaining notes are on the crystal's structure and ground state.", "The crystal lies 27 meV per atom above another structure of this formula, one from the Materials Project in space group Pna2_1."]}, "run_times": {"this_property": ["Our DFT code, r²SCAN single point (8 atoms, 5×5×5 k-mesh): 5 s on 4 vCPUs (AMD EPYC).", "Our DFT code, HSE06 single point with band energies (8 atoms, 75 k-points, bands at 2 k-points): 18 s on 16 vCPUs (AMD EPYC).", "Our DFT code, r²SCAN single point with band energies (8 atoms, 6×6×6 k-mesh, bands at 4 k-points): 6 s on 4 vCPUs (AMD EPYC).", "Our DFT code, r²SCAN DFPT Γ-point phonons, permittivity and Born charges with their ground state (8 atoms, 5×5×5 k-mesh, further k-points of its own for the field's response): 35 s on 4 vCPUs (AMD EPYC).", "pydefect, finite-size charge corrections, 24 runs: 2 to 4 s each on 4 vCPUs, summing to 61 s.", "Our DFT code, r²SCAN single point, 7 runs (80 atoms, 1 k-point): from 28 s (charged cell) to 53 s (spin-polarised, charged cell) on 4 vCPUs (Intel Xeon), summing to 5.0 min.", "Our DFT code, r²SCAN single point with band energies (8 atoms, 6×6×6 k-mesh, bands at 20 k-points): 11 s on 4 vCPUs (Intel Xeon).", "Its runs, timed or not, include those on the perfect crystal, and any on an element, but not those behind its hull of competing phases."]}}